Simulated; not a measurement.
{"formula": "V2Zn3", "space_group": "I4/mmm", "property": "altermagnetism and spin splitting", "method": {"name": "r²SCAN", "program": "dft", "known_error": "Its classing of a given order agreed with a second analysis for all 137 antiferromagnets in our tests, so it is as sure as the calculated order and structure."}, "notes": ["In the calculated order, spins are opposed in all of the V–V pairs at 2.62 Å and in none at 3.71 Å. The real crystal's pattern can be another.", "The remaining notes are on the crystal's structure and ground state.", "r²SCAN can give a metal moments that are too large, or that the real one lacks, and can choose the wrong order.", "r²SCAN's large moments on V made several metals' volumes over 5% too large in our tests."], "caution": "The crystal's structure or ground state is in some doubt; see the notes after the results.", "structure": {"cell": {"a": 2.62, "c": 20.166}, "sites": [["V", "4e", 0, 0, 0.3991], ["Zn", "2a", 0, 0, 0], ["Zn", "4e", 0, 0, 0.2005]], "relaxed_in": "r²SCAN", "starting_structure": "a calculated one from the Alexandria database"}, "values": {"is_altermagnet": false, "largest_spin_moment_within_a_sphere_μB": 1.67}, "ground_state": {"method": "r²SCAN", "program": "dft", "energy_above_hull_meV_per_atom": 0, "magnetic_order": "antiferromagnetic"}, "notes_on_the_results": {"notes": ["It isn't an altermagnet, since a translation takes one spin's atoms to the other's, which makes the two spins' bands the same at every k-point. None of the orders that were searched is one.", "The remaining notes are on the crystal's structure and ground state.", "In its magnetic order, a distortion strains the crystal by up to 0.5%, which is averaged out in the structure that is given."]}}